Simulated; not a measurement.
{"formula": "TlMnNpS4", "space_group": "P2_1/m", "property": "band gap", "method": {"name": "HSE06, without phonons or spin–orbit coupling", "program": "dft", "known_error": "We have no test on such magnets, and in our tests on four magnetic dioxides of actinides HSE06 missed the measured gap by 0.3 eV on average."}, "notes": ["The least direct gap is taken within one spin.", "Spin–orbit coupling, which is left out, may narrow or close this gap.", "In our tests on 202 insulators with thallium, it took 0.15 eV off the gap in the median, and up to 1.0.", "HSE06 can hold up moments and open a false gap in a compound that is really a metal, as many with one d electron or a mixed valence are.", "HSE06 with spin–orbit coupling isn't set up here for magnets.", "Coordinates of k are in the reciprocal axes of the conventional cell.", "The remaining notes are on the crystal's structure and ground state.", "A partly filled 5f shell has several states in r²SCAN, and a calculation can end in one that is up to 0.1 eV per atom above the lowest, with another gap and another ranking of the magnetic orders.", "The ground state's moments on neptunium are the spins alone, without the orbital moments that spin–orbit coupling brings. The real moments on neptunium, and their order, may be quite different, or they may vanish.", "r²SCAN puts the filled 5f levels of neptunium too high and the empty ones too low, which can close a gap, and then makes its magnetic order unreliable.", "r²SCAN can give a metal moments that are too large, or that the real one lacks, and can choose the wrong order."], "caution": "The crystal's structure or ground state is in some doubt; see the notes after the results.", "values": {"band_gap_eV": 0.29, "gap_type": "indirect", "valence_top_at": "zone-boundary point k = (0, 0, 0.5)", "conduction_bottom_at": "zone-boundary point k = (0, 0.5, 0)", "least_direct_gap_eV": 0.41, "least_direct_gap_at": "zone-boundary point k = (0, 0, 0.5)", "band_gap_with_spin_orbit_eV": null}, "structure": {"cell": {"a": 6.499, "b": 6.242, "c": 8.928, "beta": 109.41}, "sites": [["Tl", "2e", 0.2153, 0.25, 0.4384], ["Mn", "2e", 0.7213, 0.25, 0.8201], ["Np", "2e", 0.2641, 0.25, 0.9486], ["S", "2e", 0.9314, 0.25, 0.6655], ["S", "2e", 0.931, 0.25, 0.0763], ["S", "4f", 0.4772, 0.5085, 0.7902]], "relaxed_in": "r²SCAN", "starting_structure": "a calculated one from the Alexandria database"}, "ground_state": {"method": "r²SCAN", "program": "dft", "energy_above_hull_meV_per_atom": 99, "band_gap_eV": 0.0, "band_gap_with_spin_orbit_eV": 0.0, "magnetic_order": "ferromagnetic", "kind_of_order_is_decided_in_this_method": false}, "notes_on_the_results": {"notes": ["Both edges belong to the majority spin.", "The remaining notes are on the crystal's structure and ground state.", "The magnetic order is undecided, since the lowest states are too close to rank with confidence.", "The ground state's bands, in r²SCAN, touch or overlap only slightly, and that functional can close a real gap."]}, "run_times": {"this_property": ["HSE06 single point with band energies, 2 runs (14 atoms, 48 k-points, spin-polarised): 17 min (bands at 5 k-points) and 24 min (bands at 14 k-points) on 16 vCPUs (Intel Xeon).", "HSE06 single point with band energies (14 atoms, 48 k-points, bands at 14 k-points, spin-polarised): 10 min on 32 vCPUs (Intel Xeon).", "PBEsol+U single point, 2 runs (14 atoms, 12 k-points, spin-polarised): 18 to 65 s each on 4 vCPUs (Intel Xeon).", "PBEsol+U search for the lowest filling of the orbitals (14 atoms, 12 k-points, spin-polarised, light settings): 51 s on 4 vCPUs (Intel Xeon).", "Together these used 17 vCPU-hours."]}}